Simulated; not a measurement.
{"formula": "Rb3LaU2S6", "space_group": "C2/m", "property": "electric field gradients and quadrupole couplings", "method": {"name": "r²SCAN+rVV10", "program": "dft", "known_error": "In our tests on 74 crystals, none a known magnet or with a U, 83 quadrupole couplings lay typically 10% from the measured ones, but small ones can be far off, and in four salts with nearly degenerate d orbitals Fe's Mössbauer splittings were mostly 1.6 to 3 times too large."}, "notes": ["The gradients are for atoms at rest. Vzz is the tensor's principal value of largest size. A coupling is the size of eQVzz/h, for the isotope's tabulated quadrupole moment Q (Stone, IAEA, INDC(NDS)-0833, 2021). A site's number counts its element's sites in the structure's order.", "Spin–orbit coupling is left out, which can move the gradients at and beside U. In our tests it moved some heavy elements' by next to nothing, and Bi's in Bi₂Se₃ by over half.", "The gradients are those of the magnetic state, whose order, uneven filling of the orbitals or slight distortion can give a site a gradient or an asymmetry that the structure's symmetry forbids. Where it makes a site's atoms differ, the largest is given. An NQR line leaves out the hyperfine field of that order, which would split it.", "The remaining notes are on the crystal's structure and ground state.", "A partly filled 5f shell has several states in r²SCAN, and a calculation can end in one that is up to 0.1 eV per atom above the lowest, with another gap and another ranking of the magnetic orders.", "The ground state's moments on uranium are the spins alone, without the orbital moments that spin–orbit coupling brings. The real moments on uranium, and their order, may be quite different, or they may vanish.", "r²SCAN puts the filled 5f levels of uranium too high and the empty ones too low, so the real gap may be much wider than r²SCAN's.", "r²SCAN+rVV10 can choose the wrong magnetic order, or give one to a crystal that really has none."], "structure": {"cell": {"a": 7.286, "b": 12.64, "c": 7.991, "beta": 107.79}, "sites": [["Rb", "2a", 0, 0, 0], ["Rb", "4g", 0, 0.335, 0], ["La", "2d", 0, 0.5, 0.5], ["U", "4h", 0, 0.1668, 0.5], ["S", "4i", 0.2251, 0, 0.698], ["S", "8j", 0.2365, 0.3298, 0.6994]], "relaxed_in": "r²SCAN+rVV10", "starting_structure": "a calculated one from the Alexandria database"}, "values": {"sites": {"Rb1": {"Vzz_1e21_V_per_m2": -5.37, "asymmetry": 0.04, "isotope": "87Rb", "quadrupole_coupling_size_MHz": 17.3, "highest_NQR_line_MHz": 8.68}, "Rb2": {"Vzz_1e21_V_per_m2": -5.28, "asymmetry": 0.04, "isotope": "87Rb", "quadrupole_coupling_size_MHz": 17.0, "highest_NQR_line_MHz": 8.52}, "La": {"Vzz_1e21_V_per_m2": 6.87, "asymmetry": 0.02, "Vzz_axis": "at 58° to its shortest bond (to S)", "isotope": "139La", "quadrupole_coupling_size_MHz": 34.2, "highest_NQR_line_MHz": 7.33}, "U": {"Vzz_1e21_V_per_m2": null}, "S1": {"Vzz_1e21_V_per_m2": 0.138, "asymmetry": 0.38, "isotope": "33S", "quadrupole_coupling_size_MHz": 0.231, "highest_NQR_line_MHz": 0.119}, "S2": {"Vzz_1e21_V_per_m2": 0.47, "asymmetry": 0.56, "isotope": "33S", "quadrupole_coupling_size_MHz": 0.791, "highest_NQR_line_MHz": 0.416}}}, "ground_state": {"method": "r²SCAN+rVV10", "program": "dft", "energy_above_hull_meV_per_atom": 0, "magnetic_order": "ferromagnetic"}, "notes_on_the_results": {"notes": ["In 10²¹ V/m², Vzz comes out as +13.4 (asymmetry 0.21) at U. That isn't given as a value, since the f shell may be partly filled, and this calculation can't be relied on for which of its orbitals are filled."]}, "run_times": {"this_property": ["r²SCAN+rVV10 single point with electric field gradients, 2 runs (12 atoms, spin-polarised): 12 min (294 k-points) and 24 min (525 k-points) on 16 vCPUs (Intel Xeon)."]}}